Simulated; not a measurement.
{"formula": "ScTiRh4Al2", "space_group": "P4/mmm", "property": "optical response and colour of a metal", "method": {"name": "r²SCAN", "program": "dft", "known_error": "In our tests on 21 metals, its reflectance near 633 nm missed the measured one by 4 percentage points in the median, but by 19 to 28 in copper, TiN and AuAl₂, and in an earlier test by 38 in VN."}, "notes": ["The spectrum is that of independent particles, without local fields or spin–orbit coupling. The free electrons' damping isn't calculated, but taken as 0.1 eV. The transitions between bands are smeared by 0.1 eV, and their lifetimes, which would smooth peaks and dips, are left out.", "A reflectance is a flat surface's at normal incidence, and the colour is that of its mirror reflection in daylight. They and ε are means over polarisations. The film is free-standing and has that mean ε, and the sunlight is AM1.5G. The sphere is far smaller than the wavelength, and a value for a range is a mean over photon energy. The dip is the lowest clear local minimum from 390 to 750 nm, and its place is only rough.", "The lowest plasmon is taken as the first energy at which ε₁ rises through zero with an ε₂ under 2, or under 5 if that zero is sharp. The strongest peak of energy loss can lie far higher. Over 8 eV ε₁ often grazes zero, so the plasmon can be many eV wide, and another zero could have counted. Its energy hasn't been tested against measurement."], "values": {"unscreened_plasma_energy_of_free_electrons_eV": 3.58, "polarisation_of_plasmon_and_onset": "none, as they are those of the mean ε", "lowest_plasmon_eV": 16.06, "interband_onset_eV": null, "reflectance_percent": {"450 nm": 42, "550 nm": 45, "633 nm": 53, "650 nm": 53}, "permittivity_at_633_nm": {"ε1": 2.4, "ε2": 21}, "dip_in_reflectance": {"wavelength_nm": 500, "reflectance_percent": 33}, "interband_ε2": {"0.5 eV": 12, "0.75 eV": 13, "1 eV": 20, "1.25 eV": 25, "1.5 eV": 22, "2 eV": 20, "3 eV": 18, "5 eV": 12}, "colour_CIELAB": {"L*": 72, "a*": 11, "b*": 4, "C*": 11}, "sunlight_absorbed_by_an_opaque_piece_percent": 51, "daylight_through_a_10_nm_film_percent": 33, "width_of_hyperbolic_range_eV": 0.0, "absorption_of_a_small_sphere_in_water_um2_per_um3": {"400 to 700 nm": 11, "700 to 1350 nm": 4.2}, "mean_interband_ε2_from_800_to_2500_nm": 19}, "structure": {"cell": {"a": 4.329, "c": 6.141}, "sites": [["Sc", "1a", 0, 0, 0], ["Ti", "1d", 0.5, 0.5, 0.5], ["Rh", "4i", 0, 0.5, 0.2583], ["Al", "1b", 0, 0, 0.5], ["Al", "1c", 0.5, 0.5, 0]], "relaxed_in": "r²SCAN", "starting_structure": "a guess, made by putting other elements into another crystal's structure, and relaxing or resizing it with learned potentials"}, "ground_state": {"method": "r²SCAN", "program": "dft", "energy_above_hull_meV_per_atom": 0, "magnetic_order": "none"}, "notes_on_the_results": {"notes": ["The mean ε₁ first rises through zero at 0.67 eV, but with an ε₂ of 17 that is too damped to count as a plasmon. The lowest zero that is sharp, or has little loss, is the plasmon at 16.06 eV.", "Up to 8 eV, the mean ε₂ of the transitions between bands has local peaks of 25 at 1.2 eV and 22 at 3.8 eV. It is already over 1 at 0.3 eV, the lowest energy that is looked at, so no onset is given. A clear window, in which it stays under 1 just above the plasmon, is looked for only where the plasmon lies under 5 eV.", "Between 0.5 and 5 eV, a small sphere of it in water absorbs with its most prominent peak at 2.34 eV, where its cross-section for each volume is 18 μm² per μm³ and ε is 0.17 + 11i for the polarisation that absorbs most. By 5 eV that cross-section has risen further, to 46. The sphere's plasmon needs ε₁ near −3.5 and a small ε₂.", "From 3.81 eV to 4.31 eV, ε₁ is negative for one polarisation and positive for another, and that is the widest of several such stretches. But to count as hyperbolic it has to be larger in size than ε₂ in both, and no such range is 0.05 eV wide. Within that stretch it comes nearest at 3.84 eV, where ε is 1.7 + 20i across c and −2.0 + 24i along c."]}, "run_times": {"this_property": ["r²SCAN single point with independent-particle optics (8 atoms, 490 k-points, 245-point k-mesh for the optics, 117 bands, k·p interpolation between the k-points): 47 s on 4 vCPUs (AMD EPYC)."]}}